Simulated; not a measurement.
{"material": "amorphous Sn₀.₆Zr₀.₄O₂ on GaP", "family": "amorphous insulators on silicon, germanium and other cubic channels", "design": {"channel": "GaP", "host": "Sn", "guest": "Zr", "share": 0.4, "nitrogen": 0}, "what": "band alignment of amorphous Sn₀.₆Zr₀.₄O₂ and GaP(001), as the mean of 10 stacks", "method": "A stack is periodic, with two abrupt interfaces on GaP(001), and has no native oxide, interlayer, hydrogen or fixed charge. Both of the channel's faces end in Ga. The insulator has just enough extra anions to take the electrons of the faces' cut bonds. The insulator was melted and quenched between the faces by the learned potential PET-MAD, with every mass set to 25 u, under restraints that keep the channel whole, its back bonds free of anions, the anions apart and the film unpolarised. Then r²SCAN relaxed it for up to about eight steps at one k-point, with the channel's inner planes held, and lined up the two sides by the potentials at their atoms. The insulator's edges are medians over 6 cells of the glass alone, which PET-MAD quenched and r²SCAN relaxed. They are from PBE0 with 1/ε∞ of exact exchange, in one snapshot of PET-MAD's zero-point and 300 K vibrations. The channel's edges are HSE06's at r²SCAN's lattice, with the valence edge raised as spin–orbit coupling raises r²SCAN's. The code is our DFT code, but for the channel's lattice and spin–orbit shift and the glass's ε∞, which are VASP's. The optical permittivity is from r²SCAN in VASP.", "check_against_measurements": {"summary": "This method failed its check, against internal photoemission from one group on 12 channels and photoemission from seven groups on silicon. Between channels, a change in the insulator's conduction edge over the channel's valence edge was 0.68 eV off (root mean square), where 0.5 was allowed and predicting no change gives 0.70. A change of insulator was 0.69 eV off for electrons, against 0.64, and 0.87 for holes, against 0.92. Without silica, both were about twice as far off as predicting no change. Against internal photoemission, the conduction edges of insulators other than silica lay 0.5 eV too low on silicon, on average, and 0.5 eV too high on germanium. Barriers for holes were 0.7 eV too high on average, and Al₂O₃'s and HfO₂'s on silicon 0.9 to 2.3 eV too high. Nine of the alloy channels weren't compared, SiGe among them. The channel's gap, which the barrier for electrons subtracts, is unchecked, as are the density, the permittivity and the bonds.", "properties": {}}, "caveats": ["The potential feels no long-range field, and it sets where the ions near the interface end up, and so the interface's dipole. Melting eight pairs again in r²SCAN moved their mean barriers by up to 0.7 eV, and the standard errors leave that out.", "A stack has a gap if r²SCAN gives it over 0.3 eV at its one k-point. The others are averaged in, and the mean is unsound if they are the majority.", "By our own rule, a cell is partly crystallised if its cations' strongest Bragg peak is over half a perfect crystal's. Glassy ones have 0.15 to 0.4 of it, and some lie between.", "The hybrid's gaps of these glasses can miss those of real films by about 2 eV either way. Silica's is 9.9 eV against a measured 8.9 (Afanas'ev and Stesmans, 2000)."], "percent_of_stacks_with_a_gap": 90.0, "channel_gap_ev": 2.237, "values": {"electron_barrier_ev": -0.644, "hole_barrier_ev": 2.68, "insulator_gap_ev": 4.273, "density_g_cm3": 5.544, "optical_permittivity": 3.98}, "standard_errors_of_sampling": {"electron_barrier_ev": 0.133, "hole_barrier_ev": 0.126, "insulator_gap_ev": 0.077, "density_g_cm3": 0.083, "optical_permittivity": 0.056}, "standard_deviation_between_stacks_ev": 0.372, "with_the_glass_edges_from": {"r2scan": {"electron_barrier_ev": -1.202, "hole_barrier_ev": 1.678}, "hse06": {"electron_barrier_ev": -0.938, "hole_barrier_ev": 2.447}, "dielectric_dependent_pbe0_at_rest": {"electron_barrier_ev": -0.596, "hole_barrier_ev": 2.881}}, "partly_crystallised_but_counted_with_the_rest": {"stacks": "0 of 10", "cells_of_the_glass": "0 of 6"}, "definitions": "The barrier for holes is the channel's valence edge less the insulator's, and that for electrons is the insulator's conduction edge less the channel's. By our own rule, the glass's valence edge passes over one filled level for every 20 anions, which in oxides usually puts it 0.2 to 0.7 eV under the highest, and with nitrogen can put it further. Its conduction edge passes over up to as many empty levels that are spread over fewer than ten atoms.", "run_times": ["r²SCAN and HSE06 on the channel's crystal in our DFT code (8 atoms): 15 s on 16 vCPUs (AMD EPYC).", "melt, quench and vibrations of the glass with PET-MAD, 6 runs (105 atoms): 2,007 to 2,516 s each on 4 vCPUs (AMD EPYC).", "r²SCAN relaxation of the glass in our DFT code, 6 runs (105 atoms): 172 to 466 s each on 16 vCPUs (AMD EPYC, Intel Xeon).", "levels of the glass in our DFT code, once with HSE06 and twice with dielectric-dependent PBE0, 6 runs (105 atoms): 337 to 797 s each on 16 vCPUs (AMD EPYC, Intel Xeon).", "melt and quench of the insulator on the channel with PET-MAD, 10 runs (220 atoms): 513 to 1,322 s each on 16 vCPUs (AMD EPYC, Intel Xeon).", "r²SCAN relaxation of the stack in our DFT code, 10 runs (220 atoms): 139 to 476 s each on 16 vCPUs (Intel Xeon)."]}